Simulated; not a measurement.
{"formula": "K2Ni(C4O2S2)2·2H2O", "space_group": "P2_1/c", "property": "Bader charges", "method": {"name": "r²SCAN+rVV10, with Bader's analysis of the density", "program": "our DFT code", "known_error": "In our tests on over 100 crystals, our DFT code's and VASP's mean charges of an element differed by 0.01 e in the median, and by about 0.3 e at most, in perchlorates, where our DFT code's match a calculation with all the electrons."}, "notes": ["Sites are numbered by element in the order of the structure's list, and are given only where an element's atoms differ by 0.05 e or more.", "A Bader charge is not an oxidation state: in a salt it's usually smaller, and in an alloy it also counts how the atoms share the space.", "Our own script averages the atoms' charges, and gives any maximum of the density on a bond between two like atoms of a non-metal or metalloid to those atoms.", "The remaining notes are on the crystal's structure and ground state.", "The gap in r²SCAN+rVV10 is typically 20 to 30% too narrow, by our tests."], "values": {"mean_charges_e": {"K": 0.89, "Ni": 0.58, "H": 0.59, "C": 0.35, "O": -1.23, "S": -0.03}, "charges_of_unlike_sites_e": {"C1": -0.34, "C2": -0.31, "C3": 1.03, "C4": 1.03}, "mean_basin_volumes_Å3": {"K": 19.5, "Ni": 14.9, "H": 2.7, "C": 9.0, "O": 18.7, "S": 27.4}}, "structure": {"cell": {"a": 8.065, "b": 15.178, "c": 5.879, "beta": 91.04}, "sites": [["K", "4e", 0.4477, 0.1474, 0.0088], ["Ni", "2a", 0, 0, 0], ["H", "4e", 0.1297, 0.2065, 0.74], ["H", "4e", 0.2286, 0.183, 0.5311], ["C", "4e", 0.221, 0.5145, 0.9122], ["C", "4e", 0.2187, 0.6009, 0.8291], ["C", "4e", 0.3357, 0.537, 0.0996], ["C", "4e", 0.337, 0.6308, 0.0075], ["O", "4e", 0.2362, 0.217, 0.6705], ["O", "4e", 0.4077, 0.0005, 0.7562], ["O", "4e", 0.414, 0.6972, 0.0593], ["S", "4e", 0.1197, 0.0695, 0.2851], ["S", "4e", 0.1101, 0.6294, 0.591]], "relaxed_in": "r²SCAN+rVV10", "starting_structure": "a calculated one from the Open Quantum Materials Database"}, "ground_state": {"method": "r²SCAN+rVV10", "program": "our DFT code", "energy_above_hull_meV_per_atom": 288, "magnetic_order": "none"}, "run_times": {"this_property": ["Our DFT code, r²SCAN+rVV10 single point with Bader charges (50 atoms, 56 k-points): 48 s on 16 vCPUs (AMD EPYC)."]}}